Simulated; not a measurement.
{"formula": "Y2SiO5", "space_group": "C2/c", "property": "the electronic and static permittivities, Born charges and optical vibrations at Γ", "method": {"name": "the dielectric response, starting from the crystal as relaxed in PBE+D3", "program": "our DFT code", "run_in": "PBE+D3", "as_run": ["Our DFT code calculated the response to a field and the vibrations at Γ by perturbation theory in PBE+D3, for the relaxed crystal."], "by_quantity": ["birefringence: PBE+D3, of the electrons alone, at long wavelengths; in size", "refractive index: PBE+D3, of the electrons alone, at long wavelengths"], "in_general": "Perturbation theory gives the electronic permittivity and, except in most magnets, the Born charges. Where it can't take the ground state's functional, another stands in. Harmonic vibrations give the ions' part. Against measurements, r²SCAN's electronic permittivity was typically 5% off (HSE06's 2%), at worst 31% high or 66% low, and the top frequency 3%. Across 120 crystals, r²SCAN's static permittivity was typically 4% off below 20, and 21% above. Our DFT code gives the electrons' response and force constants. A repeat uses VASP. Our own scripts take slopes where runs give only forces or Berry phases, impose symmetry and sum rules, find the modes, and apply Gonze and Lee's formulas."}, "notes": ["Our DFT code calculated the response to a field and the vibrations at Γ by perturbation theory in PBE+D3, for the relaxed crystal."], "values": {"electronic_permittivity": 3.51, "static_permittivity": 11.7, "refractive_index": 1.874, "birefringence": 0.029, "lowest_optical_vibration_at_Γ_in_cm⁻¹": 58, "highest_vibration_at_Γ_without_the_longitudinal_shift_in_cm⁻¹": 966, "highest_vibration_at_Γ_with_the_longitudinal_shift_in_cm⁻¹": 1020}, "structure": {"cell": {"a": 14.437, "b": 6.748, "c": 10.417, "beta": 122.12}, "sites": [["Y", "8f", 0.0363, 0.2445, 0.4651], ["Y", "8f", 0.1415, 0.1234, 0.8356], ["Si", "8f", 0.1816, 0.4094, 0.3076], ["O", "8f", 0.0179, 0.0962, 0.8976], ["O", "8f", 0.0896, 0.4972, 0.1403], ["O", "8f", 0.119, 0.2122, 0.321], ["O", "8f", 0.2027, 0.1468, 0.6748], ["O", "8f", 0.2001, 0.4312, 0.9378]], "relaxed_in": "PBE+D3", "starting_structure": "a measured one from the Crystallography Open Database"}, "notes_on_the_results": {"notes": ["Electronic permittivity ε∞, with the ions held: 3.48 along b, and from 3.47 to 3.58 in the plane of a and c, with a mean of 3.51. Well below the gap and above the vibrations, the mean gives a refractive index of 1.874, and the birefringence is 0.029.", "Born charges in e, as means over directions, with their range over an element's sites: Y +3.72 to +3.77, Si +3.23, O −2.38 to −2.05.", "Static permittivity, with the ions free and the cell held: 11.7 along b, and from 10.6 to 12.8 in the plane of a and c, with a mean of 11.7. Of the 8.19 that the ions add to the mean, 1.10 comes from the vibration at 207 cm⁻¹ (kinetic energy 73% O and 24% Y), 0.78 from that at 296 cm⁻¹ (80% O and 17% Y) and 0.67 from that at 181 cm⁻¹ (52% O, 31% Y and 17% Si). The lowest vibration that adds 0.1 or more is at 58 cm⁻¹ (61% Y and 34% O), and adds 0.29. The polar vibrations' mean frequency, weighted by what each adds and taken over inverse squares, is 188 cm⁻¹.", "Optical vibrations at Γ, without the longitudinal shift, run from 58 to 966 cm⁻¹, and number 93. The lowest one's kinetic energy is 61% Y and 34% O, and the highest one's 60% O and 40% Si. With the field that a long polar wave brings, the highest frequency in any direction is 1020 cm⁻¹."]}, "run_times": {"this_calculation": ["Our DFT code, PBE+D3 DFPT Γ-point phonons, permittivity and Born charges with their ground state (32 atoms, 30 k-points): 13 min on 16 vCPUs (Intel Xeon)."]}}